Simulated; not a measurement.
{"material": "amorphous Ga₀.₇Zr₀.₃O₁.₄₁N₀.₁₆ on GaN", "family": "amorphous insulators on GaN and silicon carbide", "design": {"channel": "GaN", "host": "Ga", "guest": "Zr", "share": 0.3, "nitrogen": 0.1}, "what": "one periodic stack of amorphous Ga₀.₇Zr₀.₃O₁.₄₁N₀.₁₆ and GaN(0001), with two interfaces", "formula": "Ga152Zr14H18N128O73", "method": "Quenched from the melt with the learned potential PET-MAD, and partly relaxed in r²SCAN with the channel's inner planes held. The barriers use this stack's line-up, HSE06 edges for the channel, and dielectric-dependent PBE0 edges for the vibrating glass. The channel is two mirrored halves, whose backs are capped with hydrogen and face each other across a gap.", "check_against_measurements": {"summary": "Barriers for holes were compared with 18 photoemission values from three groups, mostly of simple oxides on GaN. A change of insulator within one group's values was 0.63 eV off, against 1.03 eV for predicting no change, but among the metal oxides alone it was hardly better than predicting no change. Barriers for electrons failed the same check (1.6 eV off, no better than no change), and oxynitrides, the interface's own dipole and the other properties are unchecked.", "properties": {"barrier for holes": {"bar": "missed, with an error in a change of 0.63 eV, where 0.5 was allowed and predicting no change gives 1.03", "least_change_taken_as_resolved": "0.65 eV"}}, "failed": {"barrier for electrons": "an error in a change of 1.63 eV, against a bar of 0.50 and 1.60 for predicting no change"}}, "known_limit": "Against 12 measured cases on GaN and SiC, ten of this method's conduction edges were within about 0.8 eV, as often high as low. MgO's was about 3 eV too low, and that of an oxide of Al and Ti 1.5 eV too high. So a change in the barrier for electrons between insulators was no better than predicting none.", "caveats": ["By our own rule, a cell is partly crystallised if its cations' strongest Bragg peak is over half a perfect crystal's. Glassy ones have 0.15 to 0.4 of it, and some lie between.", "The hybrid's gaps of these glasses can miss those of real films by about 2 eV either way. Silica's is 9.9 eV against a measured 8.9 (Afanas'ev and Stesmans, 2000), and MgO's barriers on GaN are 2.3 eV for holes and 0.1 for electrons, against a measured 1.2 and 2.8 (Supardan and colleagues, 2019)."], "against_photoemission": "This very pair wasn't compared. In the check's Ga₂O₃ on GaN, the insulator's conduction edge over the channel's valence edge is 0.38 eV below one group's measured value, and the barrier for holes is within 0.1 eV of one group's measured value. Nitrogen moves the valence edge, and this design may miss by another amount.", "quench_ps": 13.8, "partly_crystallised": false, "strongest_bragg_peak_of_the_cations": 0.252, "barriers_ev": {"electrons": 0.993, "holes": 0.541}, "r2scan_gap_at_one_k_point_ev": 1.83, "largest_force_left_ev_angstrom": 0.055, "structure_from_learned_potential": {"lattice_angstrom": [[9.567, 5.524, 0.0], [-9.567, 5.524, 0.0], [0.0, 0.0, 45.976]], "sites_fractional": [["Ga", 0.0054, 0.5016, 0.6134], ["Ga", 0.1707, 0.8382, 0.6114], ["Ga", 0.0036, 0.0024, 0.6086], ["Ga", 0.1737, 0.343, 0.61], ["Ga", 0.3377, 0.6758, 0.6128], ["Ga", 0.336, 0.1692, 0.6095], ["Ga", 0.503, 0.5017, 0.6062], ["Ga", 0.6718, 0.8318, 0.6082], ["Ga", 0.4997, 0.0028, 0.6063], ["Ga", 0.6707, 0.332, 0.6094], ["Ga", 0.8366, 0.6619, 0.6116], ["Ga", 0.8328, 0.161, 0.6086], ["N", 0.167, 0.6688, 0.5977], ["N", 0.3309, 0.0021, 0.5947], ["N", 0.1694, 0.1726, 0.5963], ["N", 0.3385, 0.5099, 0.5955], ["N", 0.5053, 0.8356, 0.5964], ["N", 0.5036, 0.3322, 0.5959], ["N", 0.6734, 0.6654, 0.5953], ["N", 0.8375, 0.9986, 0.5948], ["N", 0.6705, 0.1671, 0.5947], ["N", 0.8398, 0.4992, 0.597], ["N", 0.0007, 0.8319, 0.5976], ["N", 0.0012, 0.3338, 0.5981], ["Ga", 0.1664, 0.6667, 0.5548], ["Ga", 0.3319, 0.9999, 0.553], ["Ga", 0.167, 0.1678, 0.5537], ["Ga", 0.3336, 0.5021, 0.5535], ["Ga", 0.5001, 0.8324, 0.5537], ["Ga", 0.5005, 0.3323, 0.5533], ["Ga", 0.6684, 0.6666, 0.5532], ["Ga", 0.834, 0.9999, 0.5529], ["Ga", 0.6673, 0.1671, 0.5529], ["Ga", 0.835, 0.5003, 0.5543], ["Ga", 0.0001, 0.8323, 0.5543], ["Ga", 0.0003, 0.3342, 0.5544], ["N", 0.0, 0.5, 0.5399], ["N", 0.1667, 0.8333, 0.5399], ["N", 0.0, 0.0, 0.5399], ["N", 0.1667, 0.3333, 0.5399], ["N", 0.3333, 0.6667, 0.5399], ["N", 0.3333, 0.1667, 0.5399], ["N", 0.5, 0.5, 0.5399], ["N", 0.6667, 0.8333, 0.5399], ["N", 0.5, 0.0, 0.5399], ["N", 0.6667, 0.3333, 0.5399], ["N", 0.8333, 0.6667, 0.5399], ["N", 0.8333, 0.1667, 0.5399], ["Ga", 0.0, 0.5, 0.4973], ["Ga", 0.1667, 0.8333, 0.4973], ["Ga", 0.0, 0.0, 0.4973], ["Ga", 0.1667, 0.3333, 0.4973], ["Ga", 0.3333, 0.6667, 0.4973], ["Ga", 0.3333, 0.1667, 0.4973], ["Ga", 0.5, 0.5, 0.4973], ["Ga", 0.6667, 0.8333, 0.4973], ["Ga", 0.5, 0.0, 0.4973], ["Ga", 0.6667, 0.3333, 0.4973], ["Ga", 0.8333, 0.6667, 0.4973], ["Ga", 0.8333, 0.1667, 0.4973], ["N", 0.1667, 0.6667, 0.4834], ["N", 0.3333, 1.0, 0.4834], ["N", 0.1667, 0.1667, 0.4834], ["N", 0.3333, 0.5, 0.4834], ["N", 0.5, 0.8333, 0.4834], ["N", 0.5, 0.3333, 0.4834], ["N", 0.6667, 0.6667, 0.4834], ["N", 0.8333, 1.0, 0.4834], ["N", 0.6667, 0.1667, 0.4834], ["N", 0.8333, 0.5, 0.4834], ["N", 0.0, 0.8333, 0.4834], ["N", 1.0, 0.3333, 0.4834], ["Ga", 0.1667, 0.6667, 0.4408], ["Ga", 0.3333, 1.0, 0.4408], ["Ga", 0.1667, 0.1667, 0.4408], ["Ga", 0.3333, 0.5, 0.4408], ["Ga", 0.5, 0.8333, 0.4408], ["Ga", 0.5, 0.3333, 0.4408], ["Ga", 0.6667, 0.6667, 0.4408], ["Ga", 0.8333, 1.0, 0.4408], ["Ga", 0.6667, 0.1667, 0.4408], ["Ga", 0.8333, 0.5, 0.4408], ["Ga", 0.0, 0.8333, 0.4408], ["Ga", 1.0, 0.3333, 0.4408], ["N", 0.0, 0.5, 0.4269], ["N", 0.1667, 0.8333, 0.4269], ["N", 0.0, 0.0, 0.4269], ["N", 0.1667, 0.3333, 0.4269], ["N", 0.3333, 0.6667, 0.4269], ["N", 0.3333, 0.1667, 0.4269], ["N", 0.5, 0.5, 0.4269], ["N", 0.6667, 0.8333, 0.4269], ["N", 0.5, 0.0, 0.4269], ["N", 0.6667, 0.3333, 0.4269], ["N", 0.8333, 0.6667, 0.4269], ["N", 0.8333, 0.1667, 0.4269], ["Ga", 0.0, 0.5, 0.3843], ["Ga", 0.1667, 0.8333, 0.3843], ["Ga", 0.0, 0.0, 0.3843], ["Ga", 0.1667, 0.3333, 0.3843], ["Ga", 0.3333, 0.6667, 0.3843], ["Ga", 0.3333, 0.1667, 0.3843], ["Ga", 0.5, 0.5, 0.3843], ["Ga", 0.6667, 0.8333, 0.3843], ["Ga", 0.5, 0.0, 0.3843], ["Ga", 0.6667, 0.3333, 0.3843], ["Ga", 0.8333, 0.6667, 0.3843], ["Ga", 0.8333, 0.1667, 0.3843], ["N", 0.1667, 0.6667, 0.3704], ["N", 0.3333, 1.0, 0.3704], ["N", 0.1667, 0.1667, 0.3704], ["N", 0.3333, 0.5, 0.3704], ["N", 0.5, 0.8333, 0.3704], ["N", 0.5, 0.3333, 0.3704], ["N", 0.6667, 0.6667, 0.3704], ["N", 0.8333, 1.0, 0.3704], ["N", 0.6667, 0.1667, 0.3704], ["N", 0.8333, 0.5, 0.3704], ["N", 0.0, 0.8333, 0.3704], ["N", 1.0, 0.3333, 0.3704], ["H", 0.3333, 1.0, 0.3482], ["H", 0.1667, 0.1667, 0.3482], ["H", 0.3333, 0.5, 0.3482], ["H", 0.5, 0.8333, 0.3482], ["H", 0.6667, 0.6667, 0.3482], ["H", 0.6667, 0.1667, 0.3482], ["H", 0.8333, 0.5, 0.3482], ["H", 0.0, 0.8333, 0.3482], ["H", 1.0, 0.3333, 0.3482], ["Ga", 0.9905, 0.4927, 0.999], ["Ga", 0.1612, 0.83, 0.0003], ["Ga", 0.9929, 0.9941, 0.0053], ["Ga", 0.1612, 0.336, 0.0011], ["Ga", 0.3313, 0.6658, 0.9992], ["Ga", 0.3233, 0.1609, 0.0017], ["Ga", 0.4921, 0.4945, 0.0007], ["Ga", 0.6653, 0.8251, 0.9982], ["Ga", 0.4983, 0.9995, 0.0005], ["Ga", 0.6641, 0.3307, 0.0006], ["Ga", 0.8274, 0.6606, 0.9994], ["Ga", 0.8353, 0.163, 1.0], ["N", 0.161, 0.6614, 0.0124], ["N", 0.3293, 0.9959, 0.0147], ["N", 0.1614, 0.1682, 0.0147], ["N", 0.3298, 0.5007, 0.0147], ["N", 0.5003, 0.8321, 0.0126], ["N", 0.4942, 0.3278, 0.0137], ["N", 0.6614, 0.6603, 0.014], ["N", 0.8237, 0.9931, 0.0151], ["N", 0.6667, 0.1641, 0.0132], ["N", 0.8283, 0.4963, 0.0144], ["N", 0.9948, 0.8238, 0.0152], ["N", 0.9944, 0.3315, 0.015], ["Ga", 0.1658, 0.6655, 0.0557], ["Ga", 0.3329, 0.9991, 0.0568], ["Ga", 0.1669, 0.168, 0.0572], ["Ga", 0.3332, 0.5005, 0.0567], ["Ga", 0.5007, 0.8331, 0.0558], ["Ga", 0.4998, 0.3332, 0.0564], ["Ga", 0.6666, 0.6665, 0.0562], ["Ga", 0.8307, 0.999, 0.057], ["Ga", 0.6672, 0.1665, 0.0562], ["Ga", 0.8332, 0.4999, 0.0564], ["Ga", 0.9992, 0.8306, 0.0572], ["Ga", 0.9991, 0.3333, 0.0568], ["N", 0.0, 0.5, 0.0704], ["N", 0.1667, 0.8333, 0.0704], ["N", 0.0, 0.0, 0.0704], ["N", 0.1667, 0.3333, 0.0704], ["N", 0.3333, 0.6667, 0.0704], ["N", 0.3333, 0.1667, 0.0704], ["N", 0.5, 0.5, 0.0704], ["N", 0.6667, 0.8333, 0.0704], ["N", 0.5, 0.0, 0.0704], ["N", 0.6667, 0.3333, 0.0704], ["N", 0.8333, 0.6667, 0.0704], ["N", 0.8333, 0.1667, 0.0704], ["Ga", 0.0, 0.5, 0.113], ["Ga", 0.1667, 0.8333, 0.113], ["Ga", 0.0, 0.0, 0.113], ["Ga", 0.1667, 0.3333, 0.113], ["Ga", 0.3333, 0.6667, 0.113], ["Ga", 0.3333, 0.1667, 0.113], ["Ga", 0.5, 0.5, 0.113], ["Ga", 0.6667, 0.8333, 0.113], ["Ga", 0.5, 0.0, 0.113], ["Ga", 0.6667, 0.3333, 0.113], ["Ga", 0.8333, 0.6667, 0.113], ["Ga", 0.8333, 0.1667, 0.113], ["N", 0.1667, 0.6667, 0.1269], ["N", 0.3333, 1.0, 0.1269], ["N", 0.1667, 0.1667, 0.1269], ["N", 0.3333, 0.5, 0.1269], ["N", 0.5, 0.8333, 0.1269], ["N", 0.5, 0.3333, 0.1269], ["N", 0.6667, 0.6667, 0.1269], ["N", 0.8333, 1.0, 0.1269], ["N", 0.6667, 0.1667, 0.1269], ["N", 0.8333, 0.5, 0.1269], ["N", 0.0, 0.8333, 0.1269], ["N", 1.0, 0.3333, 0.1269], ["Ga", 0.1667, 0.6667, 0.1695], ["Ga", 0.3333, 1.0, 0.1695], ["Ga", 0.1667, 0.1667, 0.1695], ["Ga", 0.3333, 0.5, 0.1695], ["Ga", 0.5, 0.8333, 0.1695], ["Ga", 0.5, 0.3333, 0.1695], ["Ga", 0.6667, 0.6667, 0.1695], ["Ga", 0.8333, 1.0, 0.1695], ["Ga", 0.6667, 0.1667, 0.1695], ["Ga", 0.8333, 0.5, 0.1695], ["Ga", 0.0, 0.8333, 0.1695], ["Ga", 1.0, 0.3333, 0.1695], ["N", 0.0, 0.5, 0.1834], ["N", 0.1667, 0.8333, 0.1834], ["N", 0.0, 0.0, 0.1834], ["N", 0.1667, 0.3333, 0.1834], ["N", 0.3333, 0.6667, 0.1834], ["N", 0.3333, 0.1667, 0.1834], ["N", 0.5, 0.5, 0.1834], ["N", 0.6667, 0.8333, 0.1834], ["N", 0.5, 0.0, 0.1834], ["N", 0.6667, 0.3333, 0.1834], ["N", 0.8333, 0.6667, 0.1834], ["N", 0.8333, 0.1667, 0.1834], ["Ga", 0.0, 0.5, 0.226], ["Ga", 0.1667, 0.8333, 0.226], ["Ga", 0.0, 0.0, 0.226], ["Ga", 0.1667, 0.3333, 0.226], ["Ga", 0.3333, 0.6667, 0.226], ["Ga", 0.3333, 0.1667, 0.226], ["Ga", 0.5, 0.5, 0.226], ["Ga", 0.6667, 0.8333, 0.226], ["Ga", 0.5, 0.0, 0.226], ["Ga", 0.6667, 0.3333, 0.226], ["Ga", 0.8333, 0.6667, 0.226], ["Ga", 0.8333, 0.1667, 0.226], ["N", 0.1667, 0.6667, 0.2399], ["N", 0.3333, 1.0, 0.2399], ["N", 0.1667, 0.1667, 0.2399], ["N", 0.3333, 0.5, 0.2399], ["N", 0.5, 0.8333, 0.2399], ["N", 0.5, 0.3333, 0.2399], ["N", 0.6667, 0.6667, 0.2399], ["N", 0.8333, 1.0, 0.2399], ["N", 0.6667, 0.1667, 0.2399], ["N", 0.8333, 0.5, 0.2399], ["N", 0.0, 0.8333, 0.2399], ["N", 1.0, 0.3333, 0.2399], ["H", 0.3333, 1.0, 0.2621], ["H", 0.1667, 0.1667, 0.2621], ["H", 0.3333, 0.5, 0.2621], ["H", 0.5, 0.8333, 0.2621], ["H", 0.6667, 0.6667, 0.2621], ["H", 0.6667, 0.1667, 0.2621], ["H", 0.8333, 0.5, 0.2621], ["H", 0.0, 0.8333, 0.2621], ["H", 1.0, 0.3333, 0.2621], ["Ga", 0.3563, 0.9472, 0.7986], ["Ga", 0.9049, 0.4164, 0.8657], ["O", 0.4306, 0.6027, 0.8033], ["O", 0.9029, 0.7966, 0.7494], ["O", 0.3066, 0.1406, 0.9612], ["O", 0.3678, 0.7067, 0.8598], ["O", 0.3324, 0.7639, 0.8007], ["O", 0.7561, 0.1303, 0.7418], ["O", 0.4576, 0.1991, 0.9092], ["O", 0.8695, 0.177, 0.7979], ["Ga", 0.0163, 0.5236, 0.7597], ["Ga", 0.4794, 0.1724, 0.9462], ["O", 0.539, 0.2637, 0.852], ["Zr", 0.4065, 0.0932, 0.8733], ["O", 0.1778, 0.3631, 0.834], ["O", 0.0346, 0.7295, 0.884], ["Ga", 0.7947, 0.4681, 0.9379], ["O", 0.4701, 0.4986, 0.9608], ["O", 0.694, 0.312, 0.6486], ["O", 0.3675, 0.3048, 0.8067], ["O", 0.279, 0.8932, 0.7062], ["Ga", 0.9139, 0.7093, 0.8549], ["N", 0.9587, 0.0756, 0.8565], ["N", 0.9983, 0.8239, 0.8227], ["O", 0.9421, 0.4461, 0.7245], ["O", 0.1947, 0.8833, 0.6513], ["O", 0.8219, 0.5112, 0.8516], ["Ga", 0.285, 0.0347, 0.7318], ["O", 0.6474, 0.3142, 0.96], ["O", 0.1729, 0.8468, 0.9591], ["O", 0.345, 0.6928, 0.9585], ["Ga", 0.4973, 0.4848, 0.7969], ["O", 0.0131, 0.4985, 0.6556], ["O", 0.5224, 0.6819, 0.7482], ["O", 0.7374, 0.6844, 0.867], ["O", 0.8767, 0.4053, 0.9065], ["O", 0.068, 0.0995, 0.8002], ["Ga", 0.6372, 0.6196, 0.9406], ["O", 0.6121, 0.6615, 0.7001], ["N", 0.2327, 0.1334, 0.8607], ["Zr", 0.0262, 0.7942, 0.7798], ["Ga", 0.1614, 0.4925, 0.6768], ["O", 0.5939, 0.4757, 0.7639], ["O", 0.9833, 0.9654, 0.967], ["O", 0.3254, 0.8819, 0.9053], ["O", 0.7909, 0.0978, 0.6473], ["Zr", 0.8528, 0.9819, 0.9349], ["O", 0.0704, 0.3075, 0.6949], ["O", 0.7931, 0.618, 0.9599], ["Ga", 0.4739, 0.8918, 0.8441], ["O", 0.7781, 0.2502, 0.692], ["O", 0.2216, 0.402, 0.6487], ["O", 0.815, 0.618, 0.6525], ["Ga", 0.3535, 0.363, 0.6648], ["N", 0.0311, 0.0009, 0.9146], ["O", 0.1652, 0.3246, 0.9078], ["Zr", 0.7642, 0.0517, 0.8718], ["O", 0.171, 0.5596, 0.9153], ["Zr", 0.2259, 0.5603, 0.82], ["Ga", 0.8365, 0.9769, 0.6661], ["Ga", 0.1021, 0.1458, 0.8883], ["O", 0.0874, 0.5457, 0.8516], ["O", 0.2977, 0.2287, 0.7481], ["Ga", 0.3633, 0.8774, 0.6698], ["O", 0.8772, 0.1579, 0.9609], ["O", 0.4507, 0.8835, 0.7503], ["O", 0.6765, 0.5034, 0.9129], ["Ga", 0.6681, 0.6413, 0.6644], ["Zr", 0.3114, 0.5052, 0.9324], ["O", 0.1355, 0.7152, 0.7545], ["Zr", 0.5762, 0.7107, 0.8726], ["Zr", 0.515, 0.3521, 0.7292], ["O", 0.4565, 0.4783, 0.8614], ["O", 0.5131, 0.4984, 0.6466], ["Zr", 0.7389, 0.7942, 0.7329], ["O", 0.7075, 0.8815, 0.8993], ["O", 0.0059, 0.0088, 0.6499], ["Ga", 0.729, 0.4629, 0.7944], ["Ga", 0.1349, 0.988, 0.9447], ["O", 0.6481, 0.5274, 0.8195], ["O", 0.7064, 0.812, 0.6474], ["Ga", 0.3118, 0.3138, 0.8451], ["Ga", 0.6524, 0.1245, 0.6653], ["Ga", 0.174, 0.2432, 0.7189], ["O", 0.5523, 0.0039, 0.8053], ["O", 0.3142, 0.1888, 0.65], ["Ga", 0.1668, 0.0211, 0.667], ["O", 0.6751, 0.451, 0.7028], ["N", 0.3676, 0.3896, 0.7051], ["Ga", 0.28, 0.7552, 0.7293], ["O", 0.161, 0.3866, 0.9627], ["N", 0.8366, 0.2465, 0.8471], ["Zr", 0.5216, 0.7986, 0.7828], ["O", 0.3282, 0.7112, 0.6516], ["O", 0.4838, 0.03, 0.645], ["N", 0.2739, 0.6096, 0.7081], ["O", 0.5663, 0.0364, 0.8708], ["Ga", 0.3327, 0.844, 0.9439], ["O", 0.327, 0.9359, 0.8393], ["O", 0.7324, 0.8995, 0.7699], ["O", 0.5015, 0.6229, 0.9128], ["Ga", 0.9901, 0.2187, 0.8293], ["Ga", 0.9145, 0.2628, 0.7191], ["Zr", 0.99, 0.3329, 0.9316], ["Ga", 0.4229, 0.5835, 0.7143], ["Ga", 0.5759, 0.045, 0.7286], ["O", 0.9078, 0.5754, 0.7827], ["Ga", 0.717, 0.1898, 0.8131], ["O", 0.4849, 0.1535, 0.7282], ["O", 0.6333, 0.8672, 0.8414], ["O", 0.481, 0.0092, 0.9596], ["Zr", 0.6284, 0.4547, 0.8686], ["Zr", 0.8249, 0.4442, 0.6802], ["O", 0.8735, 0.1514, 0.908], ["Ga", 0.0614, 0.0057, 0.8363], ["O", 0.0172, 0.1932, 0.7431], ["O", 0.8259, 0.9455, 0.7045], ["N", 0.2436, 0.9863, 0.7739], ["O", 0.5514, 0.9719, 0.6917], ["Ga", 0.2384, 0.1562, 0.7846], ["O", 0.1079, 0.4785, 0.7862], ["O", 0.1737, 0.0729, 0.705], ["O", 0.9404, 0.4554, 0.9598], ["Ga", 0.8694, 0.0852, 0.7664], ["O", 0.6926, 0.8066, 0.958], ["O", 0.6694, 0.2838, 0.7885], ["Zr", 0.1905, 0.6966, 0.8848]]}, "structure_after_r2scan": {"lattice_angstrom": [[9.567, 5.524, 0.0], [-9.567, 5.524, 0.0], [0.0, 0.0, 45.976]], "sites_fractional": [["Ga", 0.0068, 0.504, 0.6139], ["Ga", 0.1724, 0.8404, 0.6119], ["Ga", 0.0053, 0.0044, 0.6088], ["Ga", 0.1748, 0.3448, 0.6105], ["Ga", 0.3389, 0.6773, 0.613], ["Ga", 0.3386, 0.1722, 0.6097], ["Ga", 0.506, 0.5047, 0.6067], ["Ga", 0.674, 0.8328, 0.609], ["Ga", 0.5018, 0.0047, 0.6072], ["Ga", 0.6738, 0.3341, 0.6103], ["Ga", 0.8389, 0.6644, 0.6118], ["Ga", 0.8339, 0.1631, 0.6092], ["N", 0.1688, 0.671, 0.5978], ["N", 0.3336, 0.0046, 0.5951], ["N", 0.1714, 0.1748, 0.5963], ["N", 0.3404, 0.5113, 0.5957], ["N", 0.5074, 0.8372, 0.5967], ["N", 0.5067, 0.335, 0.5961], ["N", 0.6757, 0.6677, 0.5952], ["N", 0.8387, 0.0004, 0.5951], ["N", 0.6718, 0.1687, 0.5949], ["N", 0.8415, 0.5012, 0.5971], ["N", 0.0029, 0.8342, 0.5975], ["N", 0.0024, 0.3356, 0.5982], ["Ga", 0.1666, 0.667, 0.555], ["Ga", 0.3323, 0.0002, 0.5533], ["Ga", 0.1674, 0.1682, 0.5538], ["Ga", 0.3339, 0.5022, 0.5537], ["Ga", 0.5003, 0.8327, 0.5541], ["Ga", 0.501, 0.3327, 0.5536], ["Ga", 0.6688, 0.6671, 0.5533], ["Ga", 0.8339, 0.0, 0.5532], ["Ga", 0.6675, 0.1673, 0.5532], ["Ga", 0.8351, 0.5005, 0.5546], ["Ga", 0.0002, 0.8326, 0.5545], ["Ga", 0.0004, 0.3344, 0.5547], ["N", 0.0, 0.5, 0.5399], ["N", 0.1667, 0.8333, 0.5399], ["N", 0.0, 0.0, 0.5399], ["N", 0.1667, 0.3333, 0.5399], ["N", 0.3333, 0.6667, 0.5399], ["N", 0.3333, 0.1667, 0.5399], ["N", 0.5, 0.5, 0.5399], ["N", 0.6667, 0.8333, 0.5399], ["N", 0.5, 0.0, 0.5399], ["N", 0.6667, 0.3333, 0.5399], ["N", 0.8333, 0.6667, 0.5399], ["N", 0.8333, 0.1667, 0.5399], ["Ga", 0.0, 0.5, 0.4973], ["Ga", 0.1667, 0.8333, 0.4973], ["Ga", 0.0, 0.0, 0.4973], ["Ga", 0.1667, 0.3333, 0.4973], ["Ga", 0.3333, 0.6667, 0.4973], ["Ga", 0.3333, 0.1667, 0.4973], ["Ga", 0.5, 0.5, 0.4973], ["Ga", 0.6667, 0.8333, 0.4973], ["Ga", 0.5, 0.0, 0.4973], ["Ga", 0.6667, 0.3333, 0.4973], ["Ga", 0.8333, 0.6667, 0.4973], ["Ga", 0.8333, 0.1667, 0.4973], ["N", 0.1667, 0.6667, 0.4834], ["N", 0.3333, 1.0, 0.4834], ["N", 0.1667, 0.1667, 0.4834], ["N", 0.3333, 0.5, 0.4834], ["N", 0.5, 0.8333, 0.4834], ["N", 0.5, 0.3333, 0.4834], ["N", 0.6667, 0.6667, 0.4834], ["N", 0.8333, 1.0, 0.4834], ["N", 0.6667, 0.1667, 0.4834], ["N", 0.8333, 0.5, 0.4834], ["N", 0.0, 0.8333, 0.4834], ["N", 1.0, 0.3333, 0.4834], ["Ga", 0.1667, 0.6667, 0.4408], ["Ga", 0.3333, 1.0, 0.4408], ["Ga", 0.1667, 0.1667, 0.4408], ["Ga", 0.3333, 0.5, 0.4408], ["Ga", 0.5, 0.8333, 0.4408], ["Ga", 0.5, 0.3333, 0.4408], ["Ga", 0.6667, 0.6667, 0.4408], ["Ga", 0.8333, 1.0, 0.4408], ["Ga", 0.6667, 0.1667, 0.4408], ["Ga", 0.8333, 0.5, 0.4408], ["Ga", 0.0, 0.8333, 0.4408], ["Ga", 1.0, 0.3333, 0.4408], ["N", 0.0, 0.5, 0.4269], ["N", 0.1667, 0.8333, 0.4269], ["N", 0.0, 0.0, 0.4269], ["N", 0.1667, 0.3333, 0.4269], ["N", 0.3333, 0.6667, 0.4269], ["N", 0.3333, 0.1667, 0.4269], ["N", 0.5, 0.5, 0.4269], ["N", 0.6667, 0.8333, 0.4269], ["N", 0.5, 0.0, 0.4269], ["N", 0.6667, 0.3333, 0.4269], ["N", 0.8333, 0.6667, 0.4269], ["N", 0.8333, 0.1667, 0.4269], ["Ga", 0.0, 0.5, 0.3843], ["Ga", 0.1667, 0.8333, 0.3843], ["Ga", 0.0, 0.0, 0.3843], ["Ga", 0.1667, 0.3333, 0.3843], ["Ga", 0.3333, 0.6667, 0.3843], ["Ga", 0.3333, 0.1667, 0.3843], ["Ga", 0.5, 0.5, 0.3843], ["Ga", 0.6667, 0.8333, 0.3843], ["Ga", 0.5, 0.0, 0.3843], ["Ga", 0.6667, 0.3333, 0.3843], ["Ga", 0.8333, 0.6667, 0.3843], ["Ga", 0.8333, 0.1667, 0.3843], ["N", 0.1667, 0.6667, 0.3704], ["N", 0.3333, 1.0, 0.3704], ["N", 0.1667, 0.1667, 0.3704], ["N", 0.3333, 0.5, 0.3704], ["N", 0.5, 0.8333, 0.3704], ["N", 0.5, 0.3333, 0.3704], ["N", 0.6667, 0.6667, 0.3704], ["N", 0.8333, 1.0, 0.3704], ["N", 0.6667, 0.1667, 0.3704], ["N", 0.8333, 0.5, 0.3704], ["N", 0.0, 0.8333, 0.3704], ["N", 1.0, 0.3333, 0.3704], ["H", 0.3333, 1.0, 0.3482], ["H", 0.1667, 0.1667, 0.3482], ["H", 0.3333, 0.5, 0.3482], ["H", 0.5, 0.8333, 0.3482], ["H", 0.6667, 0.6667, 0.3482], ["H", 0.6667, 0.1667, 0.3482], ["H", 0.8333, 0.5, 0.3482], ["H", 0.0, 0.8333, 0.3482], ["H", 1.0, 0.3333, 0.3482], ["Ga", 0.9898, 0.493, 0.9988], ["Ga", 0.1606, 0.831, 0.0002], ["Ga", 0.9924, 0.9948, 0.0046], ["Ga", 0.1609, 0.3368, 0.0009], ["Ga", 0.3307, 0.6666, 0.9988], ["Ga", 0.3229, 0.1614, 0.0013], ["Ga", 0.4916, 0.4952, 0.0005], ["Ga", 0.6654, 0.8262, 0.998], ["Ga", 0.4976, 0.0003, 0.0001], ["Ga", 0.6635, 0.3313, 0.0002], ["Ga", 0.8268, 0.6612, 0.9992], ["Ga", 0.8352, 0.1637, 0.9997], ["N", 0.1605, 0.6622, 0.0122], ["N", 0.329, 0.9967, 0.0146], ["N", 0.161, 0.1686, 0.0145], ["N", 0.3296, 0.5017, 0.0145], ["N", 0.5001, 0.8331, 0.0124], ["N", 0.4937, 0.3284, 0.0136], ["N", 0.6612, 0.6612, 0.0139], ["N", 0.8238, 0.994, 0.0149], ["N", 0.6665, 0.1648, 0.013], ["N", 0.8277, 0.4967, 0.0142], ["N", 0.9942, 0.8249, 0.015], ["N", 0.994, 0.3319, 0.0148], ["Ga", 0.1656, 0.6655, 0.0556], ["Ga", 0.3329, 0.9994, 0.0567], ["Ga", 0.1666, 0.168, 0.0569], ["Ga", 0.3331, 0.5008, 0.0565], ["Ga", 0.5007, 0.8333, 0.0556], ["Ga", 0.4996, 0.3332, 0.0563], ["Ga", 0.6665, 0.6665, 0.0561], ["Ga", 0.8307, 0.9991, 0.0568], ["Ga", 0.6671, 0.1665, 0.0559], ["Ga", 0.833, 0.5, 0.0563], ["Ga", 0.9992, 0.8308, 0.0569], ["Ga", 0.9991, 0.3334, 0.0566], ["N", 0.0, 0.5, 0.0704], ["N", 0.1667, 0.8333, 0.0704], ["N", 0.0, 0.0, 0.0704], ["N", 0.1667, 0.3333, 0.0704], ["N", 0.3333, 0.6667, 0.0704], ["N", 0.3333, 0.1667, 0.0704], ["N", 0.5, 0.5, 0.0704], ["N", 0.6667, 0.8333, 0.0704], ["N", 0.5, 0.0, 0.0704], ["N", 0.6667, 0.3333, 0.0704], ["N", 0.8333, 0.6667, 0.0704], ["N", 0.8333, 0.1667, 0.0704], ["Ga", 0.0, 0.5, 0.113], ["Ga", 0.1667, 0.8333, 0.113], ["Ga", 0.0, 0.0, 0.113], ["Ga", 0.1667, 0.3333, 0.113], ["Ga", 0.3333, 0.6667, 0.113], ["Ga", 0.3333, 0.1667, 0.113], ["Ga", 0.5, 0.5, 0.113], ["Ga", 0.6667, 0.8333, 0.113], ["Ga", 0.5, 0.0, 0.113], ["Ga", 0.6667, 0.3333, 0.113], ["Ga", 0.8333, 0.6667, 0.113], ["Ga", 0.8333, 0.1667, 0.113], ["N", 0.1667, 0.6667, 0.1269], ["N", 0.3333, 1.0, 0.1269], ["N", 0.1667, 0.1667, 0.1269], ["N", 0.3333, 0.5, 0.1269], ["N", 0.5, 0.8333, 0.1269], ["N", 0.5, 0.3333, 0.1269], ["N", 0.6667, 0.6667, 0.1269], ["N", 0.8333, 1.0, 0.1269], ["N", 0.6667, 0.1667, 0.1269], ["N", 0.8333, 0.5, 0.1269], ["N", 0.0, 0.8333, 0.1269], ["N", 1.0, 0.3333, 0.1269], ["Ga", 0.1667, 0.6667, 0.1695], ["Ga", 0.3333, 1.0, 0.1695], ["Ga", 0.1667, 0.1667, 0.1695], ["Ga", 0.3333, 0.5, 0.1695], ["Ga", 0.5, 0.8333, 0.1695], ["Ga", 0.5, 0.3333, 0.1695], ["Ga", 0.6667, 0.6667, 0.1695], ["Ga", 0.8333, 1.0, 0.1695], ["Ga", 0.6667, 0.1667, 0.1695], ["Ga", 0.8333, 0.5, 0.1695], ["Ga", 0.0, 0.8333, 0.1695], ["Ga", 1.0, 0.3333, 0.1695], ["N", 0.0, 0.5, 0.1834], ["N", 0.1667, 0.8333, 0.1834], ["N", 0.0, 0.0, 0.1834], ["N", 0.1667, 0.3333, 0.1834], ["N", 0.3333, 0.6667, 0.1834], ["N", 0.3333, 0.1667, 0.1834], ["N", 0.5, 0.5, 0.1834], ["N", 0.6667, 0.8333, 0.1834], ["N", 0.5, 0.0, 0.1834], ["N", 0.6667, 0.3333, 0.1834], ["N", 0.8333, 0.6667, 0.1834], ["N", 0.8333, 0.1667, 0.1834], ["Ga", 0.0, 0.5, 0.226], ["Ga", 0.1667, 0.8333, 0.226], ["Ga", 0.0, 0.0, 0.226], ["Ga", 0.1667, 0.3333, 0.226], ["Ga", 0.3333, 0.6667, 0.226], ["Ga", 0.3333, 0.1667, 0.226], ["Ga", 0.5, 0.5, 0.226], ["Ga", 0.6667, 0.8333, 0.226], ["Ga", 0.5, 0.0, 0.226], ["Ga", 0.6667, 0.3333, 0.226], ["Ga", 0.8333, 0.6667, 0.226], ["Ga", 0.8333, 0.1667, 0.226], ["N", 0.1667, 0.6667, 0.2399], ["N", 0.3333, 1.0, 0.2399], ["N", 0.1667, 0.1667, 0.2399], ["N", 0.3333, 0.5, 0.2399], ["N", 0.5, 0.8333, 0.2399], ["N", 0.5, 0.3333, 0.2399], ["N", 0.6667, 0.6667, 0.2399], ["N", 0.8333, 1.0, 0.2399], ["N", 0.6667, 0.1667, 0.2399], ["N", 0.8333, 0.5, 0.2399], ["N", 0.0, 0.8333, 0.2399], ["N", 1.0, 0.3333, 0.2399], ["H", 0.3333, 1.0, 0.2621], ["H", 0.1667, 0.1667, 0.2621], ["H", 0.3333, 0.5, 0.2621], ["H", 0.5, 0.8333, 0.2621], ["H", 0.6667, 0.6667, 0.2621], ["H", 0.6667, 0.1667, 0.2621], ["H", 0.8333, 0.5, 0.2621], ["H", 0.0, 0.8333, 0.2621], ["H", 1.0, 0.3333, 0.2621], ["Ga", 0.3754, 0.9609, 0.7938], ["Ga", 0.9038, 0.4261, 0.8656], ["O", 0.4347, 0.6089, 0.8025], ["O", 0.9144, 0.8125, 0.7477], ["O", 0.3051, 0.1418, 0.9609], ["O", 0.3644, 0.7123, 0.8607], ["O", 0.3514, 0.7801, 0.8036], ["O", 0.765, 0.1334, 0.7447], ["O", 0.4525, 0.1971, 0.9084], ["O", 0.8894, 0.1949, 0.7984], ["Ga", 0.0127, 0.5415, 0.7601], ["Ga", 0.4774, 0.174, 0.9454], ["O", 0.5401, 0.2718, 0.8518], ["Zr", 0.404, 0.0984, 0.8712], ["O", 0.1786, 0.372, 0.8335], ["O", 0.0215, 0.7155, 0.8854], ["Ga", 0.793, 0.4704, 0.9376], ["O", 0.4694, 0.501, 0.9607], ["O", 0.702, 0.3138, 0.6491], ["O", 0.3622, 0.3114, 0.8056], ["O", 0.2852, 0.9029, 0.7061], ["Ga", 0.9131, 0.7206, 0.8563], ["N", 0.9569, 0.0855, 0.8551], ["N", 0.996, 0.8295, 0.8242], ["O", 0.9415, 0.4553, 0.7253], ["O", 0.1977, 0.8882, 0.6514], ["O", 0.8207, 0.5175, 0.8482], ["Ga", 0.2957, 0.0486, 0.7305], ["O", 0.6442, 0.3161, 0.9597], ["O", 0.1711, 0.8488, 0.9592], ["O", 0.3424, 0.6942, 0.9582], ["Ga", 0.5006, 0.489, 0.7943], ["O", 0.0171, 0.5051, 0.6556], ["O", 0.5318, 0.7104, 0.7475], ["O", 0.7337, 0.6874, 0.868], ["O", 0.8743, 0.4095, 0.9062], ["O", 0.0569, 0.0673, 0.7927], ["Ga", 0.6358, 0.622, 0.9402], ["O", 0.622, 0.6759, 0.7007], ["N", 0.2293, 0.1391, 0.8588], ["Zr", 0.0352, 0.8209, 0.78], ["Ga", 0.168, 0.5044, 0.6773], ["O", 0.5842, 0.4962, 0.7599], ["O", 0.9822, 0.9672, 0.9662], ["O", 0.3155, 0.88, 0.9051], ["O", 0.7944, 0.1028, 0.6479], ["Zr", 0.8514, 0.9843, 0.9339], ["O", 0.0731, 0.3224, 0.6962], ["O", 0.7912, 0.6191, 0.9597], ["Ga", 0.4657, 0.8936, 0.8421], ["O", 0.7767, 0.254, 0.6944], ["O", 0.2221, 0.4057, 0.649], ["O", 0.8229, 0.6237, 0.6523], ["Ga", 0.357, 0.3705, 0.6647], ["N", 0.029, 0.0029, 0.9135], ["O", 0.1611, 0.3246, 0.9078], ["Zr", 0.7563, 0.0558, 0.8712], ["O", 0.167, 0.5569, 0.9157], ["Zr", 0.232, 0.5709, 0.8191], ["Ga", 0.84, 0.9806, 0.666], ["Ga", 0.1002, 0.1482, 0.8872], ["O", 0.0869, 0.5484, 0.8513], ["O", 0.307, 0.242, 0.747], ["Ga", 0.3683, 0.8798, 0.671], ["O", 0.8767, 0.1587, 0.9606], ["O", 0.4529, 0.9009, 0.7533], ["O", 0.6723, 0.5037, 0.9127], ["Ga", 0.6752, 0.6405, 0.6659], ["Zr", 0.3101, 0.5052, 0.9322], ["O", 0.1393, 0.731, 0.7549], ["Zr", 0.571, 0.7155, 0.8723], ["Zr", 0.5217, 0.3662, 0.728], ["O", 0.4518, 0.4808, 0.8628], ["O", 0.5184, 0.5051, 0.6468], ["Zr", 0.7492, 0.8131, 0.7328], ["O", 0.7052, 0.8863, 0.8983], ["O", 0.01, 0.0139, 0.6497], ["Ga", 0.7643, 0.4876, 0.8062], ["Ga", 0.1329, 0.9895, 0.9438], ["O", 0.6393, 0.533, 0.8202], ["O", 0.7123, 0.8133, 0.6478], ["Ga", 0.3112, 0.321, 0.844], ["Ga", 0.6568, 0.1286, 0.6667], ["Ga", 0.1815, 0.2581, 0.7184], ["O", 0.5684, 0.0205, 0.8037], ["O", 0.3184, 0.1956, 0.6499], ["Ga", 0.1713, 0.0273, 0.6668], ["O", 0.6783, 0.4651, 0.6996], ["N", 0.3727, 0.4047, 0.7045], ["Ga", 0.287, 0.7687, 0.7307], ["O", 0.16, 0.388, 0.9626], ["N", 0.8289, 0.2538, 0.8478], ["Zr", 0.5403, 0.8123, 0.7842], ["O", 0.3282, 0.7129, 0.6518], ["O", 0.4887, 0.0301, 0.646], ["N", 0.2811, 0.6248, 0.7087], ["O", 0.5596, 0.0343, 0.8704], ["Ga", 0.3295, 0.8456, 0.9436], ["O", 0.3369, 0.958, 0.8356], ["O", 0.7506, 0.9098, 0.7725], ["O", 0.5003, 0.6287, 0.913], ["Ga", 0.9879, 0.2423, 0.8329], ["Ga", 0.9165, 0.2678, 0.7217], ["Zr", 0.9882, 0.3342, 0.9311], ["Ga", 0.4322, 0.5996, 0.7143], ["Ga", 0.5883, 0.0588, 0.73], ["O", 0.9169, 0.6026, 0.7845], ["Ga", 0.7281, 0.1993, 0.81], ["O", 0.4957, 0.1665, 0.7286], ["O", 0.6268, 0.868, 0.8402], ["O", 0.4785, 0.0106, 0.9593], ["Zr", 0.6228, 0.46, 0.8688], ["Zr", 0.8322, 0.4494, 0.6813], ["O", 0.8688, 0.1537, 0.9073], ["Ga", 0.055, 0.0131, 0.8344], ["O", 0.0309, 0.2083, 0.744], ["O", 0.8381, 0.9634, 0.7046], ["N", 0.2555, 0.9991, 0.7723], ["O", 0.5565, 0.9768, 0.6935], ["Ga", 0.2452, 0.1627, 0.7825], ["O", 0.1091, 0.4983, 0.7865], ["O", 0.1825, 0.0863, 0.7043], ["O", 0.9372, 0.4544, 0.9598], ["Ga", 0.9073, 0.0903, 0.7709], ["O", 0.6928, 0.8096, 0.9577], ["O", 0.6975, 0.3193, 0.7901], ["Zr", 0.1852, 0.6929, 0.8856]]}, "definitions": "The barrier for holes is the channel's valence edge less the insulator's, and that for electrons is the insulator's conduction edge less the channel's. By our own rule, the glass's valence edge passes over one filled level for every 20 anions, which in oxides usually puts it 0.2 to 0.7 eV under the highest, and with nitrogen can put it further. Its conduction edge passes over up to as many empty levels that are spread over fewer than ten atoms.", "run_times": ["r²SCAN and HSE06 on the channel's crystal (4 atoms): 11 s on 16 vCPUs (Intel Xeon).", "melt, quench and vibrations of the glass with PET-MAD, 6 runs (113 atoms): 1,336 to 2,490 s each on 4 vCPUs (AMD EPYC, Intel Xeon).", "r²SCAN relaxation of the glass in the DFT code, 6 runs (113 atoms): 384 to 1,225 s each on 16 vCPUs (Intel Xeon).", "levels of the glass in the DFT code, once with HSE06 and twice with dielectric-dependent PBE0, 6 runs (113 atoms): 429 to 1,126 s each on 16 vCPUs (Intel Xeon).", "melt and quench of the insulator on the channel with PET-MAD, 10 runs (295 atoms): 810 to 1,778 s each on 16 vCPUs (AMD EPYC, Intel Xeon).", "r²SCAN relaxation of the stack in the DFT code, 10 runs (385 atoms): 361 to 1,089 s each on 16 vCPUs (Intel Xeon)."]}